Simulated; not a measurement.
{"formula": "BiAl2SbO8", "space_group": "Cmmm", "property": "orbital make-up of the electronic states", "method": {"name": "r²SCAN, with Löwdin's projections of the states", "program": "our DFT code", "known_error": "In our tests on 61 crystals, our DFT code and VASP agreed within 0.05 eV on a centre and 1 point on a share nine times in ten, but another choice of orbitals often changes a share by 10 to 60% of itself, and typically moves a centre by 0.1 eV, or by 0.3 for an early metal's d and 0.7 for a metal's p."}, "notes": ["Our DFT code projects the states on free atoms' orbitals, made orthogonal by Löwdin's method, and our own script averages over energy, so counts and shares are approximate.", "A shell's centre is the mean energy of the middle 80% of its filled states, over all its element's atoms, and its marks are the means around their 10% and 90% points. Its count includes its share of the bonds, so a formally empty shell has one too.", "What a shell has below the lowest energy that is counted, as in the 2s bands of N, O and F, is left out, so its count can be short.", "Energies are from the valence-band top, and states are counted down to −12 eV, or −17 for Bi 6s and Sb 5s. A shell may have gaps between its marks, so its centre is a mean and needn't be a level. Weight in a distant band can pull a mark far out, and the centre too.", "The shares of the highest filled and the lowest empty state are means over any states that are degenerate with them. Those within 0.3 eV can differ, since a flatter band nearby can outweigh that state.", "The rest of the states lies in shells that aren't named, such as most elements' outer s, or in no orbital, as between the atoms.", "These states are calculated without spin–orbit coupling, which would split Bi 6p and Sb 5p.", "The remaining notes are on the crystal's structure and ground state.", "The gap in r²SCAN is typically 20 to 30% too narrow, by our tests."], "values": {"filled_shells": {"Bi 6s": {"electrons_per_atom": 1.0, "centre_eV": -9.64, "lower_mark_eV": -10.1, "upper_mark_eV": -6.6}, "Bi 6p": {"electrons_per_atom": 1.1, "centre_eV": -4.84, "lower_mark_eV": -6.4, "upper_mark_eV": -2.7}, "Al 3p": {"electrons_per_atom": 0.7, "centre_eV": -4.08, "lower_mark_eV": -6.5, "upper_mark_eV": -2.4}, "Sb 5s": {"electrons_per_atom": 0.7, "centre_eV": -8.66, "lower_mark_eV": -9.6, "upper_mark_eV": -6.5}, "Sb 5p": {"electrons_per_atom": 1.1, "centre_eV": -5.25, "lower_mark_eV": -6.6, "upper_mark_eV": -3.1}, "O 2p": {"electrons_per_atom": 5.1, "centre_eV": -2.94, "lower_mark_eV": -6.4, "upper_mark_eV": -0.9}}, "shares_within_0.3_eV_of_the_valence_band_top_percent": {"O 2p": 98, "the rest": 1}, "shares_within_0.3_eV_of_the_conduction_band_bottom_percent": {"O 2p": 39, "Bi 6s": 29, "Sb 5s": 7, "Al 3p": 1, "the rest": 24}, "shares_of_the_highest_filled_state_percent": {"O 2p": 100}, "shares_of_the_lowest_empty_state_percent": {"O 2p": 34, "Bi 6s": 30, "Sb 5s": 8, "the rest": 28}}, "structure": {"cell": {"a": 6.374, "b": 6.487, "c": 6.188}, "sites": [["Bi", "2a", 0, 0, 0], ["Al", "4l", 0, 0.5, 0.2579], ["Sb", "2d", 0, 0, 0.5], ["O", "4g", 0.321, 0, 0], ["O", "4h", 0.309, 0, 0.5], ["O", "8n", 0, 0.2065, 0.2625]], "relaxed_in": "r²SCAN", "starting_structure": "a calculated one from the Alexandria database"}, "ground_state": {"method": "r²SCAN", "program": "our DFT code", "energy_above_hull_meV_per_atom": 69, "magnetic_order": "none"}, "run_times": {"this_property": ["Our DFT code, r²SCAN single point with density of states (12 atoms, 144 k-points, 1,296-point k-mesh for the density of states): 11 s on 16 vCPUs (AMD EPYC)."]}}